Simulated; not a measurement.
{"formula": "C7H2NBr2Cl", "space_group": "P2_1/m", "property": "electric field gradients and quadrupole couplings", "method": {"name": "r²SCAN+rVV10", "program": "dft", "known_error": "In our tests on 74 crystals, 83 quadrupole couplings of various elements lay typically 10% from the measured ones, and within 25% four times in five, though small ones can be far off."}, "notes": ["The gradients are for atoms at rest. Vzz is the tensor's principal value of largest size. A coupling is the size of eQVzz/h, for the isotope's tabulated quadrupole moment Q (Stone, IAEA, INDC(NDS)-0833, 2021). A site's number counts its element's sites in the structure's order.", "Our tests had no ²H, and no ¹⁴N in a molecule. Where water or a CH₃, NH₃ or NH₄ group turns, a measured coupling is an average, and can be far smaller.", "The remaining notes are on the crystal's structure and ground state.", "In a crystal of molecules, the gap in r²SCAN+rVV10 was typically 35 to 45% narrower than by G₀W₀ in our tests."], "values": {"sites": {"C1": {"Vzz_1e21_V_per_m2": -1.01, "asymmetry": 0.66}, "C2": {"Vzz_1e21_V_per_m2": -3.35, "asymmetry": 0.03}, "C3": {"Vzz_1e21_V_per_m2": -3.49, "asymmetry": 0.38}, "C4": {"Vzz_1e21_V_per_m2": -2.92, "asymmetry": 0.2}, "C5": {"Vzz_1e21_V_per_m2": 1.97, "asymmetry": 0.32}, "H": {"Vzz_1e21_V_per_m2": 2.88, "asymmetry": 0.09, "isotope": "2H", "quadrupole_coupling_size_MHz": 0.199, "highest_NQR_line_MHz": 0.154}, "N": {"Vzz_1e21_V_per_m2": -7.86, "asymmetry": 0.1, "isotope": "14N", "quadrupole_coupling_size_MHz": 3.89, "highest_NQR_line_MHz": 3.01}, "Br": {"Vzz_1e21_V_per_m2": 80.2, "asymmetry": 0.13, "isotope": "79Br", "quadrupole_coupling_size_MHz": 599, "highest_NQR_line_MHz": 300}, "Cl": {"Vzz_1e21_V_per_m2": 35.7, "asymmetry": 0.12, "Vzz_axis": "towards a neighbouring C", "isotope": "35Cl", "quadrupole_coupling_size_MHz": 70.4, "highest_NQR_line_MHz": 35.3}}}, "structure": {"cell": {"a": 4.717, "b": 10.022, "c": 8.5, "beta": 93.31}, "sites": [["C", "2e", 0.1129, 0.25, 0.3016], ["C", "2e", 0.3358, 0.25, 0.4206], ["C", "2e", 0.6726, 0.25, 0.0703], ["C", "4f", 0.0015, 0.1296, 0.24], ["C", "4f", 0.2186, 0.6286, 0.8749], ["H", "4f", 0.3016, 0.535, 0.921], ["N", "2e", 0.5181, 0.25, 0.5177], ["Br", "4f", 0.1633, 0.533, 0.3101], ["Cl", "2e", 0.3977, 0.25, 0.9274]], "relaxed_in": "r²SCAN+rVV10", "starting_structure": "a measured one from the Crystallography Open Database"}, "ground_state": {"method": "r²SCAN+rVV10", "program": "dft", "energy_above_hull_meV_per_atom": 309, "magnetic_order": "none"}, "notes_on_the_results": {"notes": ["By Löwdin's projections, Cl's p orbital along the axis of Vzz holds 1.26 electrons, and the two across it 1.92 each on average. These counts move charge from anions to cations, so they compare only between sites with like neighbours, and to about 0.03 electron. In our tests such counts followed large changes of a gradient, but not always those of about 10%."]}, "run_times": {"this_property": ["r²SCAN+rVV10 single point with electric field gradients (26 atoms, 96 k-points): 10 s on 16 vCPUs (AMD EPYC).", "r²SCAN+rVV10 single point (26 atoms, 96 k-points): 12 s on 16 vCPUs (AMD EPYC).", "Together these used 5.9 vCPU-minutes."]}}